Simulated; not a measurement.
{"material": "amorphous As₂₉Te₇₁", "family": "infrared chalcogenide glasses", "design": {"base": "Te", "second": "As", "second_percent": 29, "third": null, "third_percent": 0, "fourth": null, "fourth_percent": 0}, "nominal_atomic_percent": {"As": 29.0, "Te": 71.0}, "method": "One cell of this glass. A learned potential (a NEP) made a melt of about 100 atoms at 1400 K. The DFT code then cooled it on r²SCAN+rVV10's own forces, from 1200 to 300 K at 14 K/ps under 0.3 GPa, at Γ, with large-core PAW datasets, a cutoff of 300 eV, a smearing of 0.15 eV, steps of 12 fs and a loose convergence of the electrons. It then relaxed the atoms and the volume at 0 K, with its usual datasets. One cell's values scatter about the glass's. The load was chosen to bring six trial glasses near their measured densities when a learned potential cooled them. So fast a quench leaves more disorder than a real glass has, and the composition may really crystallise or unmix. The DFT code calculated the cells in r²SCAN+rVV10 at Γ, without spin. A cell counts as relaxed if no force is over 0.15 eV/Å. A learned potential proposes how the ions follow a strain or a field, and directions in which it slides are pinned. That can leave one cell's modulus a fifth too high. The moduli are Voigt's averages, an upper bound. Neighbours are counted within 0.4 Å of the sum of their covalent radii but not across four-membered rings, and their means are over the atoms. The mean bond length averages each kind of bond's median. The formation energy is from the elements' crystals, in the same build and at the same cutoff but on their own k-meshes, with no correction. The electrons' responses are plain r²SCAN's. ε∞ and the Born charges are by perturbation theory, on a shifted 2×2×2 mesh. The spectrum is the DFT code's, of independent electrons on a 2×2×2 mesh, with the empty bands raised by HSE06's shift. Tauc's line is fitted where α is 100,000 to 400,000 per cm. The index is at 1550 nm, from that spectrum alone. The index leaves out the defects' absorption, below the Tauc gap or under 0.25 eV in r²SCAN. From that cut up to the foot of the range of Tauc's fit, or to 0.2 eV above the cut if that is higher, ε₂ is capped by a curve of Tauc's form, (1 − cut/E)², which is scaled to meet the spectrum there, so that ε₂ falls to zero with no step. That shape is a choice. The cut, and the share of ε₂ that the cap keeps, are the whole glass's. A nearly gapless cell's index can be a fifth from the others'. In plain r²SCAN this cell's gap is 0.56 eV at Γ, but 0.38 eV on the spectrum's mesh, so a gap at Γ overstates its band gap.", "check_against_measurements": "None of these values has been checked against measurements.", "atoms_in_the_cell": {"As": 30, "Te": 73}, "density_g_per_cm3": 5.345, "youngs_modulus_gpa": null, "mean_coordination": 2.408, "mean_bond_length_angstrom": 2.692, "formation_energy_ev_per_atom": 0.116, "static_dielectric_constant": 23.338, "refractive_index": 4.2, "tauc_gap_ev": 0.764, "bulk_modulus_gpa": null, "shear_modulus_gpa": null, "electronic_dielectric_constant": 15.564, "hse06_gap_between_levels_at_gamma_ev": 0.855, "failures": [], "structure_relaxed_by_dft": {"cubic_cell_side_angstrom": 15.315, "positions_angstrom": {"As": [[10.723, 13.205, 11.662], [1.879, 4.461, 13.235], [9.934, 12.362, 7.153], [9.659, 12.796, 4.733], [8.528, 2.794, 7.812], [9.858, 9.651, 11.103], [5.655, 4.789, 6.426], [7.028, 11.842, 1.134], [11.977, 13.693, 4.469], [8.459, 13.909, 12.302], [9.179, 10.015, 7.28], [8.095, 9.388, 9.418], [12.227, 10.888, 2.106], [3.599, 2.94, 1.539], [13.435, 1.652, 5.779], [11.366, 0.302, 5.916], [11.833, 0.037, 12.012], [6.021, 4.979, 14.851], [8.914, 2.881, 10.339], [13.414, 0.46, 2.298], [1.706, 6.806, 12.41], [15.038, 2.315, 9.118], [12.921, 7.67, 3.866], [14.794, 3.947, 12.917], [2.885, 12.667, 0.725], [8.444, 15.087, 14.483], [14.844, 0.305, 4.288], [14.724, 0.454, 7.541], [6.428, 12.947, 3.323], [3.726, 7.878, 14.362]], "Te": [[11.698, 5.239, 3.691], [13.466, 12.246, 6.121], [1.907, 9.304, 0.357], [10.37, 1.207, 3.584], [15.301, 0.62, 11.129], [1.806, 13.124, 13.645], [7.368, 6.155, 3.116], [1.874, 4.709, 0.655], [14.494, 7.554, 12.803], [9.318, 13.167, 0.726], [0.473, 10.627, 13.713], [7.953, 3.359, 0.072], [3.18, 8.232, 7.9], [5.548, 9.065, 0.604], [6.134, 14.805, 10.791], [3.649, 0.044, 9.353], [15.199, 6.35, 3.394], [2.426, 9.522, 10.621], [6.451, 11.325, 10.206], [1.035, 2.446, 3.922], [14.465, 10.107, 9.898], [5.897, 2.618, 7.832], [7.006, 9.722, 5.852], [11.505, 4.512, 6.352], [5.743, 13.762, 6.616], [5.904, 6.515, 8.608], [5.199, 12.894, 14.803], [12.917, 14.133, 8.456], [15.049, 14.297, 0.855], [8.34, 8.3, 12.782], [5.12, 11.097, 7.392], [14.286, 2.825, 1.44], [13.973, 5.631, 14.769], [3.981, 7.525, 5.193], [10.182, 4.994, 0.381], [8.191, 14.155, 7.836], [1.401, 12.28, 7.347], [5.819, 1.365, 4.645], [2.34, 15.077, 1.782], [7.668, 11.504, 12.859], [2.613, 1.205, 11.653], [0.522, 8.745, 7.065], [5.704, 15.222, 2.215], [4.527, 9.489, 12.444], [11.946, 11.943, 13.639], [12.743, 3.528, 9.539], [8.22, 2.736, 4.327], [11.048, 5.313, 13.066], [10.066, 10.456, 3.579], [14.276, 10.719, 3.705], [12.165, 8.327, 1.429], [2.835, 12.39, 9.791], [9.095, 5.336, 7.495], [6.912, 1.954, 11.729], [4.893, 2.506, 14.615], [10.728, 1.022, 14.147], [14.824, 6.191, 6.724], [4.17, 11.534, 3.529], [1.993, 8.166, 3.358], [7.857, 7.427, 0.69], [4.725, 5.151, 10.652], [12.207, 9.599, 8.34], [8.621, 5.699, 11.785], [11.037, 7.627, 9.896], [2.439, 1.815, 6.346], [14.864, 1.66, 14.241], [10.619, 0.907, 9.794], [14.178, 5.975, 9.465], [4.864, 5.421, 2.012], [1.877, 5.386, 10.147], [3.071, 4.597, 6.037], [13.844, 12.256, 11.614], [2.529, 13.29, 4.953]]}}, "notes_on_the_results": {"why_null": "Values of youngs_modulus_gpa, bulk_modulus_gpa and shear_modulus_gpa that aren't known to be sound are left out."}, "run_times": ["melt and quench on a learned NEP in LAMMPS, and an anneal on PET-MAD-S 1.6, of which only 4 hot melts are used here, 6 runs (97 to 103 atoms): 761 to 1,151 s each on 4 vCPUs (AMD EPYC, Intel Xeon).", "r²SCAN+rVV10 dynamics in the DFT code, for one of a quench's four stages, 16 runs (97 to 103 atoms): 132 to 246 s each on one H100.", "r²SCAN+rVV10 relaxation, 4 runs (97 to 103 atoms): 447 to 718 s each on 8 vCPUs (Intel Xeon).", "r²SCAN optical spectrum and HSE06 levels in the DFT code, 4 runs (97 to 103 atoms): 254 to 525 s each on 16 vCPUs (Intel Xeon).", "r²SCAN+rVV10 elastic constants in the DFT code, with the ions' moves proposed by the learned potential PET-MAD-S 1.6, 4 runs (97 to 103 atoms): 241 to 376 s each on 16 vCPUs (AMD EPYC).", "r²SCAN response to a field in the DFT code, 4 runs (97 to 103 atoms): 25 to 44 s each on one H100.", "r²SCAN+rVV10 force constants in the DFT code, along moves proposed by the learned potential PET-MAD-S 1.6, 4 runs (97 to 103 atoms): 147 to 338 s each on 16 vCPUs (AMD EPYC, Intel Xeon)."]}